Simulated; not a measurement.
{"formula": "Sr2Ag3In4Ge", "space_group": "P-4m2", "property": "plasma frequency and Fermi velocity", "method": {"name": "r²SCAN", "program": "The DFT code and BoltzTraP2 26.3.1", "known_error": "In our tests on 28 metals, its plasma frequencies missed the measured ones by 13% in the median and were mostly too high, most of all in the magnets Fe and FeSn, at 1.7 and 2.6 times the measured."}, "notes": ["BoltzTraP2 interpolated the bands from 544 irreducible k-points. The sums over the Fermi surface are at 300 K, without spin–orbit coupling. The plasma frequency is Drude's, unscreened. All electrons are taken to have one mean free path λ, which isn't calculated. Correlations that make electrons heavier are left out."], "structure": {"cell": {"a": 4.599, "c": 11.963}, "sites": [["Sr", "2g", 0, 0.5, 0.2488], ["Ag", "1a", 0, 0, 0], ["Ag", "2g", 0, 0.5, 0.6389], ["In", "1c", 0.5, 0.5, 0.5], ["In", "1d", 0, 0, 0.5], ["In", "2g", 0, 0.5, 0.8663], ["Ge", "1b", 0.5, 0.5, 0]], "relaxed_in": "r²SCAN", "starting_structure": "a calculated one from the Alexandria database"}, "values": {"plasma_frequency_eV": 4.7, "rms_fermi_velocity_1e5_m_per_s": 7.13, "resistivity_times_mean_free_path_1e-16_ohm_m2": 16.9, "lowest_plasma_frequency_eV": 3.35, "highest_plasma_frequency_eV": 5.25, "resistivity_times_mean_free_path_along_best_axis_1e-16_ohm_m2": 13.7, "resistivity_times_mean_free_path_along_worst_axis_1e-16_ohm_m2": 31.5}, "ground_state": {"method": "r²SCAN", "program": "dft", "energy_above_hull_meV_per_atom": 53, "magnetic_order": "none"}, "notes_on_the_results": {"notes": ["The plasma frequency is 5.25 eV in the ab plane and 3.35 along c, with a root mean square of 4.70. On their own k-mesh, these sums have 0.42 states per eV and atom at the Fermi level.", "The resistivity times λ is 13.7 × 10⁻¹⁶ Ω m² in the ab plane and 31.5 along c, with a harmonic mean of 16.9."]}, "run_times": {"this_property": ["r²SCAN single point with band energies (10 atoms, 196 k-points, bands at 40 k-points): 26 s on 4 vCPUs (AMD EPYC).", "r²SCAN single point with band energies, 6 runs (10 atoms, 196 k-points): from 14 s (bands at 92 k-points) to 48 s (bands at 320 k-points) on 16 vCPUs (AMD EPYC), summing to 3.2 min.", "BoltzTraP2, band interpolation and Boltzmann transport, 4 runs (10 atoms, 6 bands): from 7 s (40 irreducible k-points) to 15 s (544 irreducible k-points) on 4 vCPUs (AMD EPYC), summing to 41 s.", "Together these used 55 vCPU-minutes."]}}